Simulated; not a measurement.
{"formula": "FrLiLa2O4", "space_group": "Cmcm", "property": "electric field gradients and quadrupole couplings", "method": {"name": "r²SCAN", "program": "dft", "known_error": "In our tests on 74 crystals, 83 quadrupole couplings of various elements lay typically 10% from the measured ones, and within 25% four times in five, though small ones can be far off."}, "notes": ["The gradients are for atoms at rest. Vzz is the tensor's principal value of largest size. A coupling is the size of eQVzz/h, for the isotope's tabulated quadrupole moment Q (Stone, IAEA, INDC(NDS)-0833, 2021). A site's number counts its element's sites in the structure's order.", "We haven't compared a gradient at Fr with measurement, so the known error doesn't cover it.", "The values leave out spin–orbit coupling.", "The remaining notes are on the crystal's structure and ground state.", "Nearly all the compounds of Fr from which the hull is built are copies of like elements' compounds, so a missing competing phase is likelier than usual.", "The gap in r²SCAN is typically 20 to 30% too narrow, by our tests."], "caution": "Some of these results are doubtful; see the notes after them.", "structure": {"cell": {"a": 3.752, "b": 12.697, "c": 12.139}, "sites": [["Fr", "4c", 0, 0.0989, 0.25], ["Li", "4c", 0, 0.8153, 0.25], ["La", "8f", 0, 0.3661, 0.0568], ["O", "4a", 0, 0, 0], ["O", "4c", 0, 0.3854, 0.25], ["O", "8f", 0, 0.2442, 0.5986]], "relaxed_in": "r²SCAN", "starting_structure": "a guess, made by putting other elements into another crystal's structure, with its cell estimated from like compounds, by learned potentials and a fit to DFT's volumes"}, "values": {"sites": {"Fr": {"Vzz_1e21_V_per_m2": 22.5, "asymmetry": 0.45}, "Li": {"Vzz_1e21_V_per_m2": 0.22, "asymmetry": 0.2, "isotope": "7Li", "quadrupole_coupling_size_MHz": 0.21, "highest_NQR_line_MHz": 0.106}, "La": {"Vzz_1e21_V_per_m2": -6.49, "asymmetry": 0.96, "Vzz_axis": "along a", "isotope": "139La", "quadrupole_coupling_size_MHz": 32.3, "highest_NQR_line_MHz": 6.24}, "O1": {"Vzz_1e21_V_per_m2": -1.55, "asymmetry": 0.49, "isotope": "17O", "quadrupole_coupling_size_MHz": 0.957, "highest_NQR_line_MHz": 0.275}, "O2": {"Vzz_1e21_V_per_m2": -2.58, "asymmetry": 0.27, "isotope": "17O", "quadrupole_coupling_size_MHz": 1.6, "highest_NQR_line_MHz": 0.473}, "O3": {"Vzz_1e21_V_per_m2": 1.15, "asymmetry": 0.54, "isotope": "17O", "quadrupole_coupling_size_MHz": 0.711, "highest_NQR_line_MHz": 0.203}}}, "ground_state": {"method": "r²SCAN", "program": "dft", "energy_above_hull_meV_per_atom": 0, "magnetic_order": "none"}, "notes_on_the_results": {"notes": ["Where the asymmetry is near 1, Vzz's sign and axis say little."]}, "run_times": {"this_property": ["r²SCAN single point with electric field gradients (16 atoms, 180 k-points): 56 s on 4 vCPUs (Intel Xeon)."]}}